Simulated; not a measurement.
{"formula": "C14H11NO3S", "space_group": "P-1", "property": "orbital make-up of the electronic states", "method": {"name": "r²SCAN+rVV10, with Löwdin's projections of the states", "program": "our DFT code", "known_error": "In our tests on 61 crystals, our DFT code and VASP agreed within 0.05 eV on a centre and 1 point on a share nine times in ten, but another choice of orbitals often changes a share by 10 to 60% of itself, and typically moves a centre by 0.1 eV, or by 0.3 for an early metal's d and 0.7 for a metal's p."}, "notes": ["Our DFT code projects the states on free atoms' orbitals, made orthogonal by Löwdin's method, and our own script averages over energy, so counts and shares are approximate.", "A shell's centre is the mean energy of the middle 80% of its filled states, over all its element's atoms, and its marks are the means around their 10% and 90% points. Its count includes its share of the bonds, so a formally empty shell has one too.", "Energies are from the valence-band top, and states are counted down to −12 eV. A shell may have gaps between its marks, so its centre is a mean and needn't be a level. Weight in a distant band can pull a mark far out, and the centre too.", "The shares of the highest filled and the lowest empty state are means over any states that are degenerate with them. Those within 0.3 eV can differ, since a flatter band nearby can outweigh that state.", "The rest of the states lies in shells that aren't named, such as most elements' outer s, or in no orbital, as between the atoms.", "The remaining notes are on the crystal's structure and ground state.", "In a crystal of molecules, the gap in r²SCAN+rVV10 was typically 35 to 45% narrower than by G₀W₀ in our tests."], "caution": "Some of these results are doubtful; see the notes after them.", "structure": {"cell": {"a": 6.591, "b": 7.912, "c": 11.845, "alpha": 78.74, "beta": 75.22, "gamma": 85.71}, "sites": [["C", "2i", 0.0183, 0.1664, 0.3716], ["C", "2i", 0.0226, 0.1121, 0.7279], ["C", "2i", 0.1571, 0.9054, 0.3096], ["C", "2i", 0.1663, 0.8513, 0.6619], ["C", "2i", 0.1811, 0.0453, 0.3606], ["C", "2i", 0.1822, 0.6011, 0.5794], ["C", "2i", 0.188, 0.9906, 0.7116], ["C", "2i", 0.2942, 0.491, 0.813], ["C", "2i", 0.3204, 0.7114, 0.6222], ["C", "2i", 0.3486, 0.7515, 0.0093], ["C", "2i", 0.3984, 0.3816, 0.8957], ["C", "2i", 0.3913, 0.6281, 0.1037], ["C", "2i", 0.4334, 0.6069, 0.7107], ["C", "2i", 0.4734, 0.1664, 0.0604], ["H", "2i", 0.0367, 0.2225, 0.7668], ["H", "2i", 0.1066, 0.3547, 0.4611], ["H", "2i", 0.194, 0.7794, 0.9933], ["H", "2i", 0.2816, 0.8073, 0.3003], ["H", "2i", 0.272, 0.5485, 0.1677], ["H", "2i", 0.3167, 0.0543, 0.395], ["H", "2i", 0.3323, 1.0085, 0.7355], ["H", "2i", 0.4597, 0.064, 0.1366], ["H", "2i", 0.4454, 0.4743, 0.3368], ["H", "2i", 0.4422, 0.3059, 0.5137], ["H", "2i", 0.4836, 0.3068, 0.2555], ["O", "2i", 0.1045, 0.4868, 0.8228], ["O", "2i", 0.2414, 0.4669, 0.5407], ["O", "2i", 0.4705, 0.7878, 0.518], ["N", "2i", 0.0035, 0.3163, 0.42], ["S", "2i", 0.2541, 0.2391, 0.0133]], "relaxed_in": "r²SCAN+rVV10", "starting_structure": "a measured one from the Crystallography Open Database"}, "values": {"filled_shells": {"C 2p": {"electrons_per_atom": 2.7, "centre_eV": -5.01, "lower_mark_eV": -9.3, "upper_mark_eV": -1.0}, "H 1s": {"electrons_per_atom": 0.6, "centre_eV": -6.18, "lower_mark_eV": -9.7, "upper_mark_eV": -3.4}, "O 2p": {"electrons_per_atom": 4.7, "centre_eV": -3.89, "lower_mark_eV": -7.9, "upper_mark_eV": -0.9}, "N 2p": {"electrons_per_atom": 3.6, "centre_eV": -6.1, "lower_mark_eV": -10.5, "upper_mark_eV": -1.0}, "S 3p": {"electrons_per_atom": 3.7, "centre_eV": -3.44, "lower_mark_eV": -7.3, "upper_mark_eV": -1.1}}, "shares_within_0.3_eV_of_the_valence_band_top_percent": {"C 2p": 72, "N 2p": 18, "O 2p": 8, "S 3p": 1, "the rest": 1}, "shares_within_0.3_eV_of_the_conduction_band_bottom_percent": {"C 2p": 64, "O 2p": 17, "S 3p": 12, "H 1s": 3, "the rest": 4}, "shares_of_the_highest_filled_state_percent": {"C 2p": 72, "N 2p": 18, "O 2p": 8, "S 3p": 1, "the rest": 1}, "shares_of_the_lowest_empty_state_percent": {"C 2p": 64, "O 2p": 16, "S 3p": 13, "H 1s": 3, "the rest": 4}}, "ground_state": {"method": "r²SCAN+rVV10", "program": "our DFT code", "energy_above_hull_meV_per_atom": 218, "magnetic_order": "none"}, "notes_on_the_results": {"notes": ["What a shell has below the lowest energy that is counted, as in the 2s bands of N, O and F, is left out, so its count can be short. That limit may run through a band here, so the marks and centres of N 2p may depend on it."]}, "run_times": {"this_property": ["Our DFT code, r²SCAN+rVV10 single point with density of states (60 atoms, 48 k-points, 315-point k-mesh for the density of states): 90 s on 16 vCPUs (AMD EPYC)."]}}